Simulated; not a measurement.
{"formula": "Ra2CeUO6", "space_group": "Fm-3m", "property": "orbital make-up of the electronic states", "method": {"name": "r²SCAN+U (U = 1 eV on Ce and 1 eV on uranium), with Löwdin's projections of the states", "program": "dft", "known_error": "We haven't tested it with a U on an f shell, and without a U another choice of orbitals often changes a share by 10 to 60% of itself, and typically moves a centre by 0.1 eV, or by 0.3 for an early metal's d and 0.7 for a metal's p."}, "notes": ["The DFT code projects the states on free atoms' orbitals, made orthogonal by Löwdin's method, and our own script averages over energy, so counts and shares are approximate.", "A shell's centre is the mean energy of the middle 80% of its filled states, over all its element's atoms, and its marks are the means around their 10% and 90% points. Its count includes its share of the bonds, so a formally empty shell has one too.", "What a shell has below the lowest energy that is counted, as in the 2s bands of N, O and F, is left out, so its count can be short.", "Energies are from the valence-band top, and states are counted down to −12 eV. A shell may have gaps between its marks, so its centre is a mean and needn't be a level. Weight in a distant band can pull a mark far out, and the centre too.", "The U lowers the filled states of the shell that it acts on and raises the empty ones, so these figures depend on its size.", "In reality the 5f states of U are much changed by spin–orbit coupling and by correlation, which are left out, so their figures are only a rough guide.", "The shares of the highest filled and the lowest empty state are means over any states that are degenerate with them. Those within 0.3 eV can differ, since a flatter band nearby can outweigh that state.", "The rest of the states lies in shells that aren't named, such as most elements' outer s, or in no orbital, as between the atoms. Most metals' empty p shells aren't projected on, so their neighbours' counts and shares take in part of that weight.", "The empty d shell of Ra is projected on for the shares, and not for the counts.", "The d shells of Ra, Ce and U are wide enough to take in part of the neighbours' states, so their weight in the filled states can be too high.", "These states are calculated without spin–orbit coupling, which would split Ce 4f.", "The remaining notes are on the crystal's structure and ground state.", "Nearly all the compounds of Ra from which the hull is built are copies of like elements' compounds, so a missing competing phase is likelier than usual.", "The ground state's moments on uranium are the spins alone, without the orbital moments that spin–orbit coupling brings. The real moments on uranium, and their order, may be quite different, or they may vanish.", "In our tests on UO₂, CeO₂ and CeF₃, the gap in r²SCAN+U was about 1 to 3 eV too narrow (against the measured gaps in Chen and Kaltsoyannis, J. Phys. Chem. C 126, 11426, 2022; Lukens et al., Chemical Science, 2023; and Itoh et al., Journal of Luminescence, 2009).", "With spin–orbit coupling a gap in r²SCAN+U is usually too narrow, so it needn't be nearer the real one than the gap without.", "r²SCAN+U can choose the wrong magnetic order, or give one to a crystal that really has none."], "caution": "The crystal's structure or ground state is in some doubt; see the notes after the results.", "values": {"filled_shells": {"Ce 5d": {"electrons_per_atom": 1.2, "centre_eV": -5.26, "lower_mark_eV": -6.2, "upper_mark_eV": -4.0}, "Ce 4f": {"electrons_per_atom": 1.3, "centre_eV": -0.51, "lower_mark_eV": -4.2, "upper_mark_eV": 0.0}, "U 6d": {"electrons_per_atom": 1.6, "centre_eV": -5.66, "lower_mark_eV": -6.2, "upper_mark_eV": -5.1}, "U 5f": {"electrons_per_atom": 2.6, "centre_eV": -3.37, "lower_mark_eV": -5.0, "upper_mark_eV": -1.7}, "O 2p": {"electrons_per_atom": 4.8, "centre_eV": -4.63, "lower_mark_eV": -5.9, "upper_mark_eV": -3.5}}, "shares_within_0.3_eV_of_the_valence_band_top_percent": {"Ce 4f": 99, "Ra 6d": 1}, "shares_within_0.3_eV_of_the_conduction_band_bottom_percent": {"U 5f": 84, "O 2p": 5, "Ce 5d": 5, "Ra 6d": 3, "Ce 4f": 2, "the rest": 2}, "shares_of_the_highest_filled_state_percent": {"Ce 4f": 99, "Ra 6d": 1}, "shares_of_the_lowest_empty_state_percent": {"U 5f": 82, "Ce 5d": 9, "Ra 6d": 5, "O 2p": 3, "the rest": 1}}, "structure": {"cell": {"a": 9.004}, "sites": [["Ra", "8c", 0.25, 0.25, 0.25], ["Ce", "4a", 0, 0, 0], ["U", "4b", 0.5, 0.5, 0.5], ["O", "24e", 0.261, 0, 0]], "relaxed_in": "r²SCAN+U (U = 1 eV on Ce and 1 eV on uranium)", "starting_structure": "a guess, made by putting other elements into another crystal's structure, with its cell estimated from like compounds, by learned potentials and a fit to DFT's volumes"}, "ground_state": {"method": "r²SCAN+U", "program": "dft", "energy_above_hull_meV_per_atom": 0, "magnetic_order": "ferrimagnetic"}, "notes_on_the_results": {"notes": ["The remaining notes are on the crystal's structure and ground state.", "The electrons with a U may settle in several states, and this is the lowest that a search found in this cell."]}, "run_times": {"this_property": ["r²SCAN+U single point with density of states, 2 runs (10 atoms, 5×5×5 k-mesh, 11×11×11 k-mesh for the density of states, spin-polarised): 11 to 32 s each on 16 vCPUs.", "Of these, the runs added for the analysis of the shells (methods run: r²SCAN+U) used 8.5 vCPU-minutes.", "Of these, the runs added for the analysis of the band edges (methods run: r²SCAN+U) used 2.9 vCPU-minutes.", "A calculation may also rest on runs that weren't added for it."]}}